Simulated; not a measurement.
{"property": "binding energies and charge levels of a defect pair", "host": "wurtzite GaN", "formula": "GaN", "space_group": "P6_3mc", "defect": "P on a site of N next to an interstitial Li", "symbol": "P_N–Li_i", "method": "The defects' values and the gaps are calculated by DFT, and not measured. The main ones are the hybrid HSE06's, with r²SCAN's beside them where those were obtained. The program is the DFT code, a plane-wave PAW code, at 420 eV, with one mean-value k-point in each supercell. In every functional the cell is held at r²SCAN's lattice, and the host's sites and the distances between them are r²SCAN's. At each charge r²SCAN relaxed many starts in the small cell (sites, bonds made or broken, spins and random moves), and the best of those in the main cell. HSE06 then relaxed the best few at the charges that might be stable, with further starts where a carrier might settle on one atom. Charged cells have Kumagai and Oba's correction (Phys. Rev. B 89, 195205), by our own code, with the static permittivity. Band edges are the perfect crystal's in the same functional, a hybrid's from a coarse mesh plus r²SCAN's change to a fine one, and they aren't shifted to the measured gap. As a check of the size, r²SCAN's lowest structures were relaxed again in the large cell. There is no spin–orbit coupling, dispersion term or vibrational energy. Each run's spin is collinear and fixed. Open shells with no net spin were tried only on dangling bonds in a covalent crystal, or where some moments had turned over by themselves. Holes on separate anions were mostly tried only with parallel spins, so their net spin is undecided.", "known_error": "Against 60 measured levels of pairs, most of them in Si and none a deep one in an oxide, this method's HSE06 missed by 0.09 eV on average and by at most 0.42, so close levels or spins may be in the wrong order, and 14 of the 60 came out metastable or at or beyond a band's edge. Against 18 measured binding energies HSE06 missed by 0.21 eV on average and by at most 0.74, nearly always binding too strongly. Other functionals' values weren't checked against measurements. Levels in wide-gap oxides and nitrides are probably less sure, since they move with the share of exact exchange. The large cell moved about 95% of r²SCAN's levels and bindings by 0.09 eV or less, though it tends to move a layered host's further. Searching 61 defects again, with three times the random moves, found a lower state in HSE06 for 5 of them, by 0.2 to 0.5 eV, and at 7 of 183 stable charges.", "definitions": "The two parts are nearest neighbours of their kinds of site, and an interstitial lies beside its partner or on an atom beside it. A binding energy is the separate parts' energy less the pair's, so it's positive where they attract. At a fixed charge the parts share it in the cheapest way that their counted states allow, which may leave a hole (h⁺) or an electron (e⁻) to the crystal. At a given Fermi level each has its own stable charge, and electrons come and go at that level. A neutral defect is the lowest of its neutral state and its charged ones with their carriers given to the crystal, at the band's edge or self-trapped. Each charge has the lowest sites, shape and spin that were found for it, so a level may join states on unlike sites. Levels are thermodynamic. Stable charges, structures and unlabelled values are HSE06's. A level at or just beyond an edge is of a localised state, and may lie inside the real gap, above all where HSE06's is too narrow. Another functional's values are for the same charges, from its own valence band, and may lie outside its own gap. They're left out where no such state was obtained in it, or its lowest isn't counted. A state isn't counted if a carrier has over 30% of its weight spread on the far half of the atoms, so shallow, hydrogen-like levels are missing, and such a donor or acceptor shows as charged across the gap. Nor is one in which the host breaks down at an extreme charge, by joining its anions with more holes than the parts bring or by further atoms leaving their sites, though most that have a milder charge's shape do count, as do most pairs with v_O at +2. Such states weren't searched in full. A state's energy is its cell's less the perfect cell's, with its electrons exchanged at the valence band's top and no reservoir for its atoms. Its nearest atoms are in Å from its middle. An atom's moment is the spin in its share of the cell, which can be a neighbour's dangling bond's. A small v is a vacancy.", "notes_with_values_in_HSE06_unless_they_name_another_method": [], "band_gap_eV": {"HSE06": 3.2, "r2SCAN": 2.35}, "binding_energies": {"at_fixed_charge": [{"reaction": "P_N(0) + Li_i(+1) → P_N–Li_i(+1)", "binding_eV": {"HSE06": 0.25, "r2SCAN": 0.24, "r2SCAN_in_the_large_cell": 0.26}}], "by_fermi_level_in_HSE06": [{"fermi_level": "the valence band's top", "reaction": "P_N(+1) + Li_i(+1) + e⁻ → P_N–Li_i(+1)", "binding_eV": {"HSE06": 0.09}}, {"fermi_level": "mid-gap", "reaction": "P_N(0) + Li_i(+1) → P_N–Li_i(+1)", "binding_eV": {"HSE06": 0.25}}, {"fermi_level": "the conduction band's bottom", "reaction": "P_N(0) + Li_i(+1) → P_N–Li_i(+1)", "binding_eV": {"HSE06": 0.25}}], "between_neutral_defects_in_HSE06": {"binding_eV": {"HSE06": 0.25}, "with_their_carriers_in_the_crystal": ["P_N–Li_i(+1)", "Li_i(+1)"]}}, "stable_charges_in_HSE06": [1], "charge_transition_levels": [], "parts_alone": {"P_N": {"stable_charges_in_HSE06": [1, 0], "charge_transition_levels": [{"transition": "(+1/0)", "above_valence_band_eV": {"HSE06": 0.16, "r2SCAN": -0.08, "r2SCAN_in_the_large_cell": -0.07}, "below_conduction_band_in_HSE06_eV": 3.04}]}, "Li_i": {"stable_charges_in_HSE06": [1], "charge_transition_levels": []}}, "states": [{"method": "HSE06", "charge": 3, "stable_for_fermi_levels_eV": null, "net_spin_μB": 0, "structure": "One P lies 0.47 Å from a 4-fold site of N, with 1 N at 1.88 Å, 4 Ga at 2.24 to 2.48 Å and 1 Li at 2.67 Å. One Li lies between the sites, with 4 N at 1.96 to 2.51 Å, 6 Ga at 2.32 to 2.46 Å and 1 P at 2.67 Å. Those two atoms are 2.67 Å apart. Of the host's other atoms, these have drawn apart: N–Ga from 1.95 to 3.20 Å.", "energy_eV": {"HSE06": -575.51}, "of_which_Kumagai_Oba_correction_eV": 1.639}, {"method": "HSE06", "charge": 2, "stable_for_fermi_levels_eV": null, "net_spin_μB": 1, "structure": "One P lies on a 4-fold site of N, with 4 Ga at 2.25 to 2.32 Å and 1 Li at 2.55 Å. One Li lies between the sites, with 3 N at 1.98 Å, 6 Ga at 2.34 to 2.45 Å and 1 P at 2.55 Å. Those two atoms are 2.55 Å apart. Its largest moments, in μB, are 0.36 on P.", "energy_eV": {"HSE06": -576.096}, "of_which_Kumagai_Oba_correction_eV": 0.823}, {"method": "HSE06", "charge": 1, "stable_for_fermi_levels_eV": [0.0, 3.2], "net_spin_μB": 0, "structure": "One Li lies between the sites, with 3 N at 1.97 to 1.99 Å, 6 Ga at 2.34 to 2.45 Å and 1 P at 2.54 Å. One P lies on a 4-fold site of N, with 4 Ga at 2.21 to 2.23 Å and 1 Li at 2.54 Å. Those two atoms are 2.54 Å apart.", "energy_eV": {"HSE06": -576.319}, "of_which_Kumagai_Oba_correction_eV": 0.262, "nearest_atoms": ["Li -0.77 -0.44 0.91", "P 0.77 0.44 -0.91", "N 0.74 -1.42 1.72", "N -0.85 1.35 1.72", "N -2.37 -1.37 1.66", "Ga 2.58 1.49 -0.18", "Ga 0.85 -1.68 -0.25", "Ga -1.03 1.58 -0.25", "Ga 0.78 0.45 -3.14", "Ga -2.49 -1.43 -0.34", "Ga 0.86 0.49 2.36", "Ga -0.83 -2.39 2.39", "Ga -2.48 0.48 2.39", "N -0.85 -2.36 -0.90", "N -2.48 0.45 -0.90"], "next_state_found": {"method": "HSE06", "higher_by_eV": {"HSE06": 0.22}, "net_spin_μB": 0, "structure": "One P lies on a 4-fold site of N, with 1 Li at 2.19 Å and 4 Ga at 2.20 to 2.26 Å. One Li lies between the sites, with 3 N at 1.95 to 2.46 Å, 1 P at 2.19 Å and 6 Ga at 2.28 to 2.56 Å. Those two atoms are 2.19 Å apart."}}], "search": {"charges_tried": [-1, 0, 1, 2, 3], "r2SCAN_relaxations_in_the_small_cell": 286, "r2SCAN_relaxations_in_the_main_cell": 24, "HSE06_relaxations": 5}, "host_crystal": {"lattice": "relaxed in r²SCAN", "primitive_cell_Å": ["3.1830 0.0000 0.0000", "-1.5915 2.7566 0.0000", "0.0000 0.0000 5.1833"], "atoms_Å": ["Ga 0.0000 1.8377 0.0001", "Ga 1.5915 0.9189 2.5917", "N 0.0000 1.8377 1.9530", "N 1.5915 0.9189 4.5447"], "static_permittivity_in_r2SCAN_xx_yy_zz": [9.6, 9.6, 10.6], "supercells": {"small": {"atoms": 72, "nearest_image_Å": 9.9}, "main": {"atoms": 156, "nearest_image_Å": 12.6, "matrix": [[3, -1, 1], [-2, -3, 2], [1, -2, -2]], "k_point": [0.23, 0.27, 0.25]}, "large": {"atoms": 312, "nearest_image_Å": 16.4}}}, "run_times": ["search of many r²SCAN relaxations, four at a time, in the small cell, 8 runs (72 to 73 atoms): 732 to 1,212 s each on 16 vCPUs (AMD EPYC).", "r²SCAN relaxation, in the main cell, 25 runs: 49 to 266 s each on 8 vCPUs (AMD EPYC).", "HSE06 band edges, in the primitive cell (4 atoms): 11 s on 32 vCPUs (AMD EPYC).", "r²SCAN band edges, in the primitive cell, 2 runs (4 atoms): 6 to 9 s each on 32 vCPUs (AMD EPYC).", "HSE06 relaxation, in the main cell, 6 runs: 6 to 14 s each on one H100.", "r²SCAN relaxation, in the large cell: 58 s on 32 vCPUs (AMD EPYC).", "r²SCAN relaxation, in the large cell: 6 s on one H100."]}